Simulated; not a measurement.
{"property": "hyperfine couplings of a paramagnetic defect, as ESR and ENDOR would see them", "host": "monoclinic ZrO₂", "formula": "ZrO2", "defect": "Cl on a site of O next to Ge on a site of Zr", "symbol": "Cl_O–Ge_Zr", "charge": 0, "spin_S": "1/2", "lies_on": "site 2 of O's 2 kinds (3 Zr at a mean 2.09 Å in the crystal)", "method": "Every coupling is calculated by DFT, and not measured, in the plane-wave PAW program VASP 6.6.1 (a patched build), with the tensors as in Szász, Hornos, Marsman and Gali (Phys. Rev. B 88, 075202). Each is under its method's name: the screened hybrid HSE06; DD-PBE0, an unscreened hybrid with a share of 1/ε∞ = 0.206 of exact exchange (with ε∞ from r²SCAN in our DFT code); the meta-GGA r²SCAN; or the GGA PBEsol. With less exact exchange a trapped carrier tends to spread further. The cell has 144 sites, on r²SCAN's lattice from our DFT code, with the Γ point alone, a cutoff of 400 eV and the PAW files Cl_GW, Ge_d_GW, O and Zr_sv_GW. The starting structure and the spin came from an earlier search over sites, shapes and spins, in r²SCAN and HSE06 in our DFT code. HSE06 relaxed it at that spin, aiming at forces under 0.05 eV/Å. Each method was then made self-consistent at that one structure and spin, from HSE06's orbitals. The contact term includes VASP's perturbative term for the core's polarisation at O, which VASP finds with a GGA's potential in every method. It leaves out the frozen core's polarisation at Cl, Ge and Zr. The calculation is scalar-relativistic, with no spin–orbit coupling, and so has no g shift and no orbital term. It has no vibrations either. Nuclear spins, moments and abundances are from EasySpin's table, after Stone (IAEA INDC(NDS)-0658 and 0650).", "lab_check": "For nuclei other than transition-metal guests' own, the method passed its check against 73 measured couplings of 45 centres: HSE06's median error in a coupling's size was 7%, with 65 within 30%. DD-PBE0's was 7%, r²SCAN's 10% and PBEsol's 19%. HSE06's median error in 16 measured quadrupole couplings' sizes was 8%, and 58 of 71 centres had the point group of their source's model. Signs weren't checked, and many of the measured values were read from abstracts or from others' tables. Another 8 measured centres have no finished calculation.", "known_error": "In tests in HSE06 on a few centres, the largest coupling of the atom with the most spin changed by up to 7% in a cell twice as large (5 centres, in SiC, AlN, Si₃N₄ and HfO₂), by up to 3% with a higher cutoff and finer grids (9 centres), and by under 1% when relaxed further (10). In the first two of those tests, weaker couplings changed by up to 11% and 6%. All of those were at the Γ point. For five more centres in smaller cells of InGaZnO₄, In₂O₃ and ZnO, three of them at a mean-value point, the higher cutoff and finer grids changed none by over 4%. In narrower gaps the spin reaches further, and the errors are larger: for Se⁺ in Si, in PBEsol, 512 sites on a mesh changed the nearest Si's coupling by about 20%, and a weaker one by over a factor of two. Each PAW file was tested on a few small radicals or free ions, against all-electron X2C in PySCF in the same functional, with the coupling's operator by our own code. Each isotope below has VASP's error in a for the worst test with s-like spin, and for the worst with pure p or d spin, whose a comes from polarisation alone, where there was such a test. Those errors are percentages of the all-electron HSE06 value, and a positive one lies on the side away from zero. With p or d spin, much of r²SCAN's and PBEsol's difference from HSE06 in a is this error in the core's treatment, so b and the atoms' spins compare the functionals more fairly. The field gradients weren't tested in that way. Quadrupole couplings of B, Zn, Ga, Ge and In may be somewhat off. Searching 61 defects again, with three times the random moves, found a lower state at 7 of their 183 stable charges (4%).", "definitions": "Couplings are for H = S·A·I, with the state's whole spin S, and include the sign of the isotope's magnetic moment. The isotropic part a is the contact term. The axial part b is half of the dipolar principal value of largest size, so an axial tensor has a + 2b along its axis and a − b across it. At g = 2, 28.0 MHz splits a line by 1 mT. Vzz is the electric field gradient's principal value of largest size, and η is |Vxx − Vyy|/|Vzz|. In the methods other than HSE06, b and Vzz are from the principal values whose axes lie nearest to HSE06's. An atom's spin is the net spin, in electrons, of all the space that is nearer to it than to any other atom, so a vacancy's is shared among its neighbours. The parts by angular momentum are those within its PAW sphere, which misses much of a diffuse orbital and can take in some of a neighbour's. Places are in Å from the defect's middle. They and the axes are in the Cartesian frame of the primitive cell below. A small v is a vacancy.", "notes": ["In the search this charge was never the lowest, at any Fermi level in the gap, so it would be seen only out of equilibrium, as after light or irradiation.", "A list of an atom's neighbours stops at twelve, so more can lie within its range of lengths.", "A small a of Zr is rough, and wasn't used in finding the point group. The couplings were calculated with VASP's fine grid doubled. "], "structure_in_HSE06": {"in_words": "One Cl lies 0.38 Å from a 3-fold site of O, with 1 Ge at 2.43 Å, 2 Zr at 2.44 to 2.53 Å and 9 O at 2.71 to 3.14 Å. One Ge lies 0.62 Å from a 7-fold site of Zr, with 4 O at 1.82 to 2.16 Å and 1 Cl at 2.43 Å. Those two atoms are 2.43 Å apart.", "atoms_as_element_x_y_z_spin": ["Cl -0.50 -1.04 0.38 0.09", "Ge 0.50 1.04 -0.38 0.44", "O -1.16 1.79 -0.42 0.05", "O 1.62 2.20 -1.29 0.06", "O -0.12 0.13 -2.05 0.05", "O 1.21 2.08 1.36 0.11", "Zr -2.64 -2.20 0.41 0.02", "O 2.22 -0.61 -1.10 0.05", "Zr 0.14 -1.68 2.75 0.00", "O 1.75 -0.67 1.86 0.01", "O -1.68 -2.73 2.29 0.01", "O -1.33 -3.66 -0.27 0.01", "O 1.16 -3.23 1.44 0.00", "O -3.10 -0.62 -1.00 0.00"]}, "spin_on_all_atoms_by_element": {"HSE06": {"Cl": 0.09, "Ge": 0.44, "O": 0.39, "Zr": 0.08}, "DD-PBE0": {"Cl": 0.09, "Ge": 0.43, "O": 0.39, "Zr": 0.08}, "r²SCAN": {"Cl": 0.09, "Ge": 0.43, "O": 0.39, "Zr": 0.09}, "PBEsol": {"Cl": 0.09, "Ge": 0.38, "O": 0.41, "Zr": 0.11}}, "isotopes": {"⁷³Ge": {"I": "9/2", "γ/2π_MHz/T": -1.49, "Q_barn": -0.19, "natural_abundance_percent": 7.73, "tests_on_radicals": {"with s-like spin": {"all_electron_a_in_HSE06_MHz": -209, "VASP's_error_percent": {"HSE06": -3, "r²SCAN": -4, "PBEsol": 0}}, "with pure p spin": {"all_electron_a_in_HSE06_MHz": -60.2, "VASP's_error_percent": {"HSE06": -12, "r²SCAN": -18, "PBEsol": 1}}, "VASP's_error_in_b_in_HSE06_percent": -1}}, "³⁵Cl": {"I": "3/2", "γ/2π_MHz/T": 4.177, "Q_barn": -0.0817, "natural_abundance_percent": 75.78, "tests_on_radicals": {"with s-like spin": {"all_electron_a_in_HSE06_MHz": 75.1, "VASP's_error_percent": {"HSE06": 2, "r²SCAN": -10, "PBEsol": 9}}, "with pure p spin": {"all_electron_a_in_HSE06_MHz": -17.0, "VASP's_error_percent": {"HSE06": -28, "r²SCAN": 82, "PBEsol": -97}}, "VASP's_error_in_b_in_HSE06_percent": 0}}, "¹⁷O": {"I": "5/2", "γ/2π_MHz/T": -5.774, "Q_barn": -0.0256, "natural_abundance_percent": 0.038, "tests_on_radicals": {"with s-like spin": {"all_electron_a_in_HSE06_MHz": -275, "VASP's_error_percent": {"HSE06": 3, "r²SCAN": 15, "PBEsol": 6}}, "with pure p spin": {"all_electron_a_in_HSE06_MHz": -58.8, "VASP's_error_percent": {"HSE06": 5, "r²SCAN": 69, "PBEsol": 19}}, "VASP's_error_in_b_in_HSE06_percent": 2}}, "⁹¹Zr": {"I": "5/2", "γ/2π_MHz/T": -3.975, "Q_barn": -0.176, "natural_abundance_percent": 11.22, "tests_on_radicals": {"with pure d spin": {"all_electron_a_in_HSE06_MHz": 241, "VASP's_error_percent": {"HSE06": 16, "r²SCAN": 58}}, "with s-like spin": {"all_electron_a_in_HSE06_MHz": -255, "VASP's_error_percent": {"HSE06": -12, "r²SCAN": -9, "PBEsol": -10}}, "VASP's_error_in_b_in_HSE06_percent": 0}}}, "about_the_shells": "No symmetry was imposed on the runs. The approximate point group has those of the crystal's operations that keep the nearby atoms within 0.07 Å (0.2 Å in a flexible network, if its bonds match), and the main spins and their couplings within 15%, in HSE06 or on a mesh if one was run. Spins and tensors are averaged over it, since the supercell and its k-point often have less symmetry than the defect. Where they split like nuclei by more than that, the group found is too low. A shell is the nuclei of one element that lie about as far from the defect's middle and whose principal values match within about 5% of the largest, by symmetry or by chance. Its values are their mean, and its place, neighbours and axis are those of one of them. Only the defect's own atoms, those with the most spin and the most strongly coupled are given, and none that lies nearly as close to the defect's image in the next cell. The values are for one frozen structure, whose spin can be gathered on fewer atoms than ESR finds. A real centre that hops or tunnels between like distortions shows their average, and one on another of the host's sites may differ.", "approximate_point_group": "C1", "shells": [{"nucleus": "⁷³Ge", "count": 1, "role": "the defect's own and the one with the most spin in HSE06", "place_Å": "0.50 1.04 -0.38", "neighbours": "4 O at 1.82 to 2.16 Å and 1 Cl at 2.43 Å", "spin_on_each_atom": {"HSE06": 0.442, "DD-PBE0": 0.433, "r²SCAN": 0.429, "PBEsol": 0.382}, "spin_in_its_sphere_in_HSE06": {"s": 0.309, "p": 0.104}, "isotropic_a_MHz": {"HSE06": -1131, "DD-PBE0": -1115, "r²SCAN": -1079, "PBEsol": -997}, "axial_b_MHz": {"HSE06": -11.7, "DD-PBE0": -11.3, "r²SCAN": -11.5, "PBEsol": -9.17}, "principal_values_in_HSE06_MHz": [-1154, -1119, -1119], "axis_of_b_in_HSE06": "-0.45 0.68 -0.58", "quadrupole_coupling_eQVzz/h_MHz": {"HSE06": -31.8, "DD-PBE0": -30.8, "r²SCAN": -31.0, "PBEsol": -26.2}, "η_in_HSE06": 0.93}, {"nucleus": "³⁵Cl", "count": 1, "role": "the defect's own", "place_Å": "-0.50 -1.04 0.38", "from_the_nearest_atom_with_the_most_spin_Å": 2.43, "neighbours": "1 Ge at 2.43 Å, 2 Zr at 2.44 to 2.53 Å and 2 O at 2.71 to 2.72 Å", "spin_on_each_atom": {"HSE06": 0.093, "DD-PBE0": 0.094, "r²SCAN": 0.093, "PBEsol": 0.093}, "spin_in_its_sphere_in_HSE06": {"s": 0.011, "p": 0.051, "d": 0.012}, "isotropic_a_MHz": {"HSE06": 96.1, "DD-PBE0": 93.5, "r²SCAN": 95.2, "PBEsol": 80.1}, "axial_b_MHz": {"HSE06": 13.1, "DD-PBE0": 13.2, "r²SCAN": 13.0, "PBEsol": 13.2}, "principal_values_in_HSE06_MHz": [122, 83.3, 82.7], "axis_of_b_in_HSE06": "0.35 0.92 -0.17", "quadrupole_coupling_eQVzz/h_MHz": {"HSE06": -12.3, "DD-PBE0": -12.3, "r²SCAN": -12.2, "PBEsol": -13.1}, "η_in_HSE06": 0.65}, {"nucleus": "¹⁷O", "count": 1, "place_Å": "1.21 2.08 1.36", "from_the_nearest_atom_with_the_most_spin_Å": 2.16, "neighbours": "3 Zr at 2.13 to 2.28 Å and 1 Ge at 2.16 Å", "spin_on_each_atom": {"HSE06": 0.106, "DD-PBE0": 0.107, "r²SCAN": 0.106, "PBEsol": 0.104}, "spin_in_its_sphere_in_HSE06": {"s": 0.012, "p": 0.076}, "isotropic_a_MHz": {"HSE06": -104, "DD-PBE0": -101, "r²SCAN": -105, "PBEsol": -88.3}, "core's_part_of_a_in_HSE06_MHz": 11.4, "axial_b_MHz": {"HSE06": -15.1, "DD-PBE0": -15.2, "r²SCAN": -15.3, "PBEsol": -14.0}, "principal_values_in_HSE06_MHz": [-134, -88.7, -88.4], "axis_of_b_in_HSE06": "0.30 0.67 0.68", "quadrupole_coupling_eQVzz/h_MHz": {"HSE06": -2.1, "DD-PBE0": -2.12, "r²SCAN": -2.17, "PBEsol": -2.23}, "η_in_HSE06": 0.4}, {"nucleus": "¹⁷O", "count": 1, "place_Å": "1.62 2.20 -1.29", "from_the_nearest_atom_with_the_most_spin_Å": 1.86, "neighbours": "1 Ge at 1.86 Å and 3 Zr at 2.15 to 2.29 Å", "spin_on_each_atom": {"HSE06": 0.058, "DD-PBE0": 0.058, "r²SCAN": 0.056, "PBEsol": 0.057}, "spin_in_its_sphere_in_HSE06": {"s": 0.005, "p": 0.041}, "isotropic_a_MHz": {"HSE06": -48.2, "DD-PBE0": -47.7, "r²SCAN": -46.2, "PBEsol": -43.7}, "core's_part_of_a_in_HSE06_MHz": 6.53, "axial_b_MHz": {"HSE06": -9.01, "DD-PBE0": -9.04, "r²SCAN": -8.72, "PBEsol": -8.22}, "principal_values_in_HSE06_MHz": [-66.3, -39.2, -39.2], "axis_of_b_in_HSE06": "0.40 0.77 -0.50", "quadrupole_coupling_eQVzz/h_MHz": {"HSE06": -3.53, "DD-PBE0": -3.51, "r²SCAN": -3.53, "PBEsol": -3.42}, "η_in_HSE06": 0.29}, {"nucleus": "¹⁷O", "count": 1, "place_Å": "-1.16 1.79 -0.42", "from_the_nearest_atom_with_the_most_spin_Å": 1.82, "neighbours": "1 Ge at 1.82 Å and 2 Zr at 2.06 to 2.17 Å", "spin_on_each_atom": {"HSE06": 0.05, "DD-PBE0": 0.05, "r²SCAN": 0.048, "PBEsol": 0.051}, "spin_in_its_sphere_in_HSE06": {"s": 0.004, "p": 0.04}, "isotropic_a_MHz": {"HSE06": -33.0, "DD-PBE0": -32.8, "r²SCAN": -31.3, "PBEsol": -30.5}, "core's_part_of_a_in_HSE06_MHz": 6.43, "axial_b_MHz": {"HSE06": -8.54, "DD-PBE0": -8.62, "r²SCAN": -8.25, "PBEsol": -8.21}, "principal_values_in_HSE06_MHz": [-50.1, -24.6, -24.3], "axis_of_b_in_HSE06": "0.88 -0.34 0.33", "quadrupole_coupling_eQVzz/h_MHz": {"HSE06": -4.05, "DD-PBE0": -4.01, "r²SCAN": -3.89, "PBEsol": -3.76}, "η_in_HSE06": 0.3}, {"nucleus": "¹⁷O", "count": 1, "place_Å": "2.22 -0.61 -1.10", "from_the_nearest_atom_with_the_most_spin_Å": 2.49, "neighbours": "3 Zr at 2.11 to 2.19 Å", "spin_on_each_atom": {"HSE06": 0.05, "DD-PBE0": 0.05, "r²SCAN": 0.049, "PBEsol": 0.048}, "spin_in_its_sphere_in_HSE06": {"s": 0.004, "p": 0.027}, "isotropic_a_MHz": {"HSE06": -32.2, "DD-PBE0": -31.2, "r²SCAN": -34.4, "PBEsol": -25.0}, "core's_part_of_a_in_HSE06_MHz": 4.24, "axial_b_MHz": {"HSE06": -5.88, "DD-PBE0": -5.88, "r²SCAN": -5.86, "PBEsol": -5.39}, "principal_values_in_HSE06_MHz": [-44.0, -26.4, -26.3], "axis_of_b_in_HSE06": "-0.46 0.67 0.59", "quadrupole_coupling_eQVzz/h_MHz": {"HSE06": -0.35, "DD-PBE0": -0.38, "r²SCAN": -0.48, "PBEsol": -0.6}, "η_in_HSE06": 0.65}, {"nucleus": "¹⁷O", "count": 1, "place_Å": "-0.12 0.13 -2.05", "from_the_nearest_atom_with_the_most_spin_Å": 1.99, "neighbours": "1 Ge at 1.99 Å and 2 Zr at 2.09 Å", "spin_on_each_atom": {"HSE06": 0.052, "DD-PBE0": 0.053, "r²SCAN": 0.051, "PBEsol": 0.053}, "spin_in_its_sphere_in_HSE06": {"s": 0.003, "p": 0.039}, "isotropic_a_MHz": {"HSE06": -21.1, "DD-PBE0": -20.6, "r²SCAN": -21.8, "PBEsol": -17.0}, "core's_part_of_a_in_HSE06_MHz": 6.46, "axial_b_MHz": {"HSE06": -8.17, "DD-PBE0": -8.23, "r²SCAN": -8.04, "PBEsol": -7.74}, "principal_values_in_HSE06_MHz": [-37.5, -13.1, -12.9], "axis_of_b_in_HSE06": "0.46 0.31 0.83", "quadrupole_coupling_eQVzz/h_MHz": {"HSE06": -2.77, "DD-PBE0": -2.75, "r²SCAN": -2.74, "PBEsol": -2.66}, "η_in_HSE06": 0.88}, {"nucleus": "⁹¹Zr", "count": 1, "place_Å": "-2.64 -2.20 0.41", "from_the_nearest_atom_with_the_most_spin_Å": 4.57, "neighbours": "6 O at 2.05 to 2.24 Å and 1 Cl at 2.44 Å", "spin_on_each_atom": {"HSE06": 0.023, "DD-PBE0": 0.024, "r²SCAN": 0.026, "PBEsol": 0.027}, "spin_in_its_sphere_in_HSE06": {"s": 0.003, "p": 0.001, "d": 0.015}, "isotropic_a_MHz": {"HSE06": -9.94, "DD-PBE0": -9.46, "r²SCAN": -8.91, "PBEsol": -7.73}, "axial_b_MHz": {"HSE06": -2.1, "DD-PBE0": -2.11, "r²SCAN": -2.06, "PBEsol": -2.19}, "principal_values_in_HSE06_MHz": [-14.1, -8.03, -7.64], "axis_of_b_in_HSE06": "0.89 0.46 0.01", "quadrupole_coupling_eQVzz/h_MHz": {"HSE06": -14.8, "DD-PBE0": -14.7, "r²SCAN": -14.8, "PBEsol": -14.1}, "η_in_HSE06": 0.88}], "agreement_between_methods": {"about": "Each is against HSE06. The overlap is 1 − Σ|s − s′|/Σ(|s| + |s′|) over all atoms, and is 1 where their spins are the same. The counts and the mean are over the shells above that have a principal value of 5 MHz or more in HSE06, and the mean is of the changes' sizes, in the principal value whose axis lies nearest to that of HSE06's largest. DD-PBE0 has nearly HSE06's share of exact exchange in this host, so their agreement is little test.", "DD-PBE0": {"overlap_of_the_atoms'_spins": 0.99, "shells_with_the_same_sign_of_a": "8 of 8", "same_strongest_shell": true, "mean_change_in_the_largest_principal_value_percent": 2}, "r²SCAN": {"overlap_of_the_atoms'_spins": 0.98, "shells_with_the_same_sign_of_a": "8 of 8", "same_strongest_shell": true, "mean_change_in_the_largest_principal_value_percent": 4}, "PBEsol": {"overlap_of_the_atoms'_spins": 0.93, "shells_with_the_same_sign_of_a": "8 of 8", "same_strongest_shell": true, "mean_change_in_the_largest_principal_value_percent": 12}}, "host_crystal": {"space_group": "P2_1/c", "primitive_cell_Å": ["5.1534 0.0000 -0.0098", "0.0000 5.2249 0.0000", "-0.8617 0.0000 5.2606"], "supercell_matrix": [[-1, -2, -1], [1, -2, 1], [-2, 1, 1]], "nearest_image_Å": 12.5}, "run_times": ["a rough start in PBEsol or PBEsol+U, an HSE06 relaxation, and the couplings in HSE06 and then in the three other methods, in VASP (144 atoms): 8,399 s on 16 vCPUs (AMD EPYC)."]}